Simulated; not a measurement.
{"formula": "BiNbF10", "space_group": "P-1", "property": "relaxed structure and formation energy", "method": {"name": "r²SCAN+rVV10", "program": "dft", "known_error": "On crystals of molecules or chains in our tests, it missed measured formation enthalpies by 0.07 eV per atom and volumes by 3% on average; but in 131 F-rich crystals, r²SCAN+rVV10, mostly without a U, made every volume smaller than the measured one, by 6% on average. Its competing phases and elements may have used any of our builds. Put on one zero, their energies agreed within 0.13 meV per atom in nine of ten, but about one magnetic run in fifty ended in another state."}, "notes": ["DFT took every step of the relaxation. No distortion of lower symmetry was looked for, except any that an order of spins or orbitals brings, so the crystal may be unstable against one.", "The values with spin–orbit coupling rest on a further run, with no atom moved. All the others leave it out. In our tests on four compounds of Pb, formation energies lay 0.12 eV per atom below measured enthalpies on average without the coupling, and 0.03 below with it.", "The hull is built from a list of measured and predicted phases of these elements, in the same method. Most of those were relaxed by a learned potential and then loosely by DFT, which in a few left the potential's cell as it was.", "In our tests the cohesive energies of 22 transition metals missed by 0.4 eV per atom on average, and a compound carries its elements' errors in proportion.", "Without spin–orbit coupling, which lowers free atoms of Tl, Pb, Bi and Po, the cohesive energy is too high.", "A label such as F1 counts that element's sites, in the structure's order.", "The formation energy is relative to rhombohedral Bi, bcc Nb and F₂ molecules.", "The gap of a halide in r²SCAN+rVV10 is typically 25 to 35% too narrow, by our tests."], "caution": "Some of these results are doubtful; see the notes after them.", "values": {"formation_energy_eV_per_atom": -2.66, "energy_above_hull_meV_per_atom": 10, "cohesive_energy_eV_per_atom": 4.18, "band_gap_eV": 3.49, "gap_is_direct": true, "least_direct_gap_eV": 3.49, "density_g_per_cm3": 4.62, "volume_Å3_per_atom": 14.74, "magnetic_order": "none", "formation_energy_with_spin_orbit_eV_per_atom": -2.617, "band_gap_with_spin_orbit_eV": 3.53, "least_direct_gap_with_spin_orbit_eV": 3.53, "dimensions_of_bonding": 1, "is_polar": false, "nearest_neighbours_Å": {"Nb–F": 1.81, "Bi–F": 1.96}, "neighbours": {"Bi": "6 F at 1.96 to 2.12 Å [BiF₆ octahedron, angles 84 to 99°]", "Nb": "6 F (4 at 1.81 to 1.86 and 2 at 2.12 to 2.13 Å) [NbF₆ octahedron, uneven bonds, angles 79 to 101°]", "F1, F8, F9 and F10": "1 Nb at 1.81 to 1.86 Å", "F2, F3, F5 and F6": "1 Bi at 1.96 to 1.97 Å", "F4 and F7": "1 Bi at 2.11 to 2.12 Å and 1 Nb at 2.12 to 2.13 Å (Bi–F–Nb 175 to 177°)"}, "lowest_mixture_of_other_formulas": [{"formula": "BiF5", "space_group": "I4/m", "share_of_atoms": 0.5, "formation_energy_eV_per_atom": -1.98, "structure_is_from": "the Materials Project"}, {"formula": "NbF5", "space_group": "C2/m", "share_of_atoms": 0.5, "formation_energy_eV_per_atom": -3.36, "structure_is_from": "the Materials Project"}], "energy_above_that_mixture_meV_per_atom": 10}, "structure": {"cell": {"a": 5.659, "b": 7.406, "c": 9.037, "alpha": 85.27, "beta": 71.77, "gamma": 79.63}, "sites": [["Bi", "2i", 0.0192, 0.2823, 0.3259], ["Nb", "2i", 0.3309, 0.1264, 0.7839], ["F", "2i", 0.0265, 0.2774, 0.8301], ["F", "2i", 0.0719, 0.8181, 0.4595], ["F", "2i", 0.136, 0.3265, 0.0988], ["F", "2i", 0.1503, 0.9262, 0.7245], ["F", "2i", 0.2998, 0.5485, 0.6529], ["F", "2i", 0.2164, 0.4535, 0.3689], ["F", "2i", 0.3449, 0.0781, 0.2814], ["F", "2i", 0.2742, 0.9777, 0.9635], ["F", "2i", 0.4215, 0.165, 0.5698], ["F", "2i", 0.5242, 0.2721, 0.8283]], "relaxed_in": "r²SCAN+rVV10", "before_relaxation": {"source": "a guess, made by putting other elements into another crystal's structure, and relaxing or resizing it with learned potentials", "space_group": "P-1", "cell": {"a": 5.833, "b": 7.667, "c": 9.862, "alpha": 87.34, "beta": 74.21, "gamma": 79.73}, "sites": [["Bi", "2i", 0.0282, 0.2631, 0.3203], ["Nb", "2i", 0.3448, 0.1207, 0.764], ["F", "2i", 0.032, 0.2362, 0.8156], ["F", "2i", 0.0463, 0.7809, 0.4755], ["F", "2i", 0.1209, 0.2444, 0.1125], ["F", "2i", 0.2011, 0.9224, 0.6789], ["F", "2i", 0.2483, 0.543, 0.6736], ["F", "2i", 0.259, 0.4193, 0.3276], ["F", "2i", 0.3015, 0.0347, 0.3054], ["F", "2i", 0.3291, 0.9485, 0.9023], ["F", "2i", 0.4271, 0.1739, 0.5742], ["F", "2i", 0.4831, 0.2748, 0.8374]]}}, "notes_on_the_results": {"notes": ["The crystal's relaxation moved far from the starting structure.", "Through its 6 F, Bi shares corners with 2 Nb. Through its 6 F, Nb shares corners with 2 Bi.", "The strongest bonds, judged by their lengths, form chains, and the shortest contact between those is F–F at 2.72 Å.", "Started from a learned potential's guess instead, DFT ends with 24 of the 24 atoms over 0.15 Å from the places that are given, by up to 1.17 Å for F, in a cell that is strained by up to 6%. That is 87 meV higher for all 24 atoms together.", "No moments survive from a start with parallel spins.", "The band gap is direct, at Γ. The valence bands are as high at the zone-boundary point k = (0, 0, 0.5), to within 0.01 eV. Here k is in the reciprocal axes of the conventional cell."]}, "run_times": {"relaxation_and_ground_state": ["The learned potential PET-MAD, first guess at the structure, which DFT may not use (24 atoms): 31 s on 4 vCPUs (AMD EPYC).", "r²SCAN+rVV10 single point, 2 runs (24 atoms, 30 k-points, spin-polarised): 10 s each on 16 vCPUs (AMD EPYC).", "r²SCAN+rVV10 single point (24 atoms, 18 k-points): 15 s on 4 vCPUs (AMD EPYC).", "r²SCAN+rVV10 relaxation, 6 runs (24 atoms): from 11 s (18 k-points, 5 steps) to 30 s (30 k-points, 12 steps) on 16 vCPUs (AMD EPYC), summing to 1.9 min.", "r²SCAN+rVV10 single point with band energies, 2 runs (24 atoms, 32 k-points): 8 s (bands at 14 k-points) and 20 s (bands at 130 k-points) on 16 vCPUs (AMD EPYC).", "r²SCAN+rVV10+SOC single point with band energies (24 atoms, 18 k-points, bands at 12 k-points): 18 s on 16 vCPUs (AMD EPYC).", "Together these used 51 vCPU-minutes."]}}